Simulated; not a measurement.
{"formula": "Zn3In2S6", "space_group": "P3m1", "property": "point defect", "of": {"defect": "S vacancy", "site": ["S", "1a", 0, 0, 0.556]}, "method": {"name": "DD-RSH-CAM supercell at one k-point, with the atoms held where r²SCAN+rVV10 left them after a search in PBEsol, and corrected for its size", "program": "VASP 6.6.1, with our DFT code for the band gap and the permittivities, and pydefect 0.10.1 for the correction", "known_error": "Seven anion vacancies' levels were 0.2 eV from measured ones on average."}, "notes": ["Those differ slightly, which adds to the error of any difference between the runs, and can by itself fail a check."], "caution": "Some of these results are doubtful; see the notes after them.", "structure": {"cell": {"a": 3.859, "c": 18.157}, "sites": [["Zn", "1a", 0, 0, 0], ["Zn", "1a", 0, 0, 0.4221], ["Zn", "1b", "1/3", "2/3", 0.5892], ["In", "1b", "1/3", "2/3", 0.1845], ["In", "1c", "2/3", "1/3", 0.7957], ["S", "1a", 0, 0, 0.2401], ["S", "1a", 0, 0, 0.556], ["S", "1a", 0, 0, 0.8764], ["S", "1b", "1/3", "2/3", 0.0461], ["S", "1b", "1/3", "2/3", 0.3847], ["S", "1b", "1/3", "2/3", 0.7232]], "relaxed_in": "r²SCAN+rVV10", "starting_structure": "a calculated one from the Materials Project"}, "values": {"stable_charges": null, "transition_levels": null}, "ground_state": {"method": "r²SCAN+rVV10", "program": "our DFT code", "energy_above_hull_meV_per_atom": 78, "magnetic_order": "none"}, "notes_on_the_results": {"notes": ["The perfect crystal gains by a distortion that a defect or a carrier set off in another calculation, so it is probably unstable at 0 K, and these numbers are for the undistorted form.", "Charges from +2 to 0 were calculated, in a supercell of 77 atoms whose images lie 10.2 Å apart. There, at one mean-value k-point, away from Γ, VASP relaxed nine defect structures with PBEsol, and then, with r²SCAN+rVV10, the best at each charge that the defect held. A relaxation stops, often at its first step in the second functional, once it is predicted to gain under 4 meV more in the first or 8 meV in the second, and that gain is counted. One that runs out of steps may have up to 50 meV left. The size correction (after Kumagai and Oba) uses a static permittivity of 11.4 to 13.0 by axis, from our DFT code's perturbation theory with r²SCAN. That functional gives this crystal a direct gap of only 0.33 eV, so the permittivity is a rough one, from a coarse k-mesh that avoids the points of high symmetry. Of three sites it is on the one that is lowest at a charge of +2, by 0.09 and 0.85 eV in PBEsol. Its other charges were started only there, and on another site its levels may differ. Of the six sites that S has, only three were calculated.", "VASP then ran DD-RSH-CAM on three of the defect's structures and on the perfect cell, with the atoms held. Those are the states that were stable in r²SCAN or might become so, and the hybrid hasn't tested any other charge. The valence-band top is the perfect cell's highest level, moved by r²SCAN's step from its k-point to the true top, and the gap of 1.1 eV is DD-RSH-CAM's by our DFT code. DD-RSH-CAM's share of exact exchange falls from 100% at short range to 14% at long range, which is the inverse of the crystal's electronic permittivity, and is half way between at 0.4 Å.", "Its levels in DD-RSH-CAM aren't settled, since at a charge of +1 a carrier has a wide orbital, which in so small a cell gains up to 0.2 eV too much by exchange with itself.", "Counting from the valence-band top, the study from r²SCAN+rVV10's energies, in HSE06's gap of 0.8 eV, has (+2/+1) not settled; (+1/0) not settled. Not all of that study's levels are settled.", "These further numbers aren't settled. By DD-RSH-CAM's own states, at +2, +1 and 0, (+2/+1) lies 0.04 eV below the conduction-band bottom. The energy of so spread an electron depends on the cell. At its one k-point, the perfect crystal's lowest empty level lies 0.71 eV above the conduction-band bottom, and the electron gains up to 0.21 eV by exchange with itself.", "The remaining notes are on the crystal's structure and ground state.", "In r²SCAN+rVV10, a gap as narrow as this crystal's is often half the real one, or less."]}, "run_times": {"this_property": ["Our DFT code, r²SCAN DFPT permittivity and Born charges with their ground state (11 atoms, 200 k-points, further k-points of its own for the field's response): 32 s on 16 vCPUs (AMD EPYC).", "Our DFT code, RPA@r²SCAN dielectric matrix at one q-point with its ground state (11 atoms, 4 k-points, 977 empty bands, 150 eV screening cutoff): 9 s on 16 vCPUs (AMD EPYC).", "Our DFT code, DD-RSH-CAM single point (11 atoms, 98 k-points): 1.7 min on 16 vCPUs (Intel Xeon).", "Our DFT code, DD-RSH-CAM's screened stand-in single point with band energies (11 atoms, 98 k-points, bands at 1 k-point): 82 s on 16 vCPUs (AMD EPYC).", "Our DFT code, r²SCAN single point, 2 runs (11 atoms): 10 s (36 k-points) and 13 s (200 k-points) on 4 vCPUs (Intel Xeon).", "Our DFT code, r²SCAN single point with band energies (11 atoms, 144 k-points, bands at 79 k-points): 7 s on 16 vCPUs (AMD EPYC).", "Our DFT code, r²SCAN single point with band energies, 2 runs (11 atoms, 144 k-points): 8 s (bands at 4 k-points) and 13 s (bands at 12 k-points) on 4 vCPUs.", "Our DFT code, HSE06 single point with band energies (11 atoms, 98 k-points, bands at 1 k-point): 2.5 min on 16 vCPUs (AMD EPYC).", "Our DFT code, r²SCAN DFPT permittivity and Born charges with their ground state (11 atoms, 36 k-points): 5.3 min on 4 vCPUs (Intel Xeon 6975P-C).", "Our DFT code, r²SCAN DFPT Γ-point phonons with their ground state (11 atoms, 36 k-points): 65 min on 4 vCPUs (Intel Xeon Platinum 8259CL).", "pydefect, finite-size charge corrections, 10 runs: 2 to 3 s each on 4 vCPUs (AMD EPYC), summing to 25 s.", "Its runs, timed or not, include those on the perfect crystal, and the semilocal search for the defect's structures."]}}